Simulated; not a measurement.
{"formula": "Ca2Mg2Ni15", "space_group": "R-3m", "property": "magnetocrystalline anisotropy and orbital moments", "method": {"name": "r²SCAN with spin–orbit coupling, in the projected form, by second variation, summed by tetrahedra, without the spins' canting", "program": "dft", "known_error": "On 20 ferromagnetic metals in our tests, given their measured structures and orders, it had the measured easy direction for 16 and the anisotropy constant within a factor of two for 10, but another order can reverse its sign. r²SCAN has no unique form for spins that can tilt. On 60 random magnets with small cells, in the DFT code but with smearing, older PAW data and coarser k-meshes, the spin–orbit part in its multicollinear form, which we trust less, differed from the projected form's by a median of 21%, and had the other sign for 6."}, "notes": ["The anisotropy field is 2K/M, the magnetic hardness is √(K/μ₀M²), and the bound on the energy product is for a coercivity as large as that field.", "The anisotropy is for 0 K, and includes the dipolar energy. We haven't tested the orbital moments against measurements.", "An element's sites are numbered as they come in the structure.", "The remaining notes are on the crystal's structure and ground state.", "r²SCAN can give a metal moments that are too large, or that the real one lacks, and can choose the wrong order."], "values": {"anisotropy_constant_MJ_per_m3": 1.36, "anisotropy_energy_meV_per_magnetic_atom": 0.14, "easy_axis": "c", "direction_is_clear_of_the_k_point_error": true, "anisotropy_field_T": 9.9, "magnetic_hardness_parameter": 3.79, "bound_on_the_energy_product_kJ_per_m3": 24, "spin_magnetisation_T": 0.34, "orbital_moments_μB": {"spins along c": {"Ca": -0.002, "Ni1": 0.041, "Ni2": 0.049, "Ni3": 0.041}, "spins along a": {"Ca": -0.001, "Ni1": 0.036, "Ni2": 0.049, "Ni3": 0.039}}}, "structure": {"cell": {"a": 8.365, "c": 12.104}, "sites": [["Ca", "6c", 0, 0, 0.3524], ["Mg", "6c", 0, 0, 0.1056], ["Ni", "9d", 0.5, 0, 0.5], ["Ni", "18f", 0.2978, 0, 0], ["Ni", "18h", 0.1665, 0.8335, 0.489]], "relaxed_in": "r²SCAN", "starting_structure": "a calculated one from the Alexandria database"}, "ground_state": {"method": "r²SCAN", "program": "dft", "energy_above_hull_meV_per_atom": 33, "magnetic_order": "ferromagnetic"}, "notes_on_the_results": {"notes": ["Spin–orbit coupling is added to the collinear state by second variation. In r²SCAN the spin moments within atomic spheres are Ca −0.05, Ni1 0.53, Ni2 0.61, Ni3 0.55 μB.", "The easy axis is c. Spins at right angles to it, along a, cost 0.138 meV per magnetic atom more, so K = 1.36 MJ/m³, to within about 0.20 from the k-points and how they are summed.", "In meV per magnetic atom, the energy along a less that along c is made of +0.096 from spin–orbit coupling in second variation with smearing, +0.040 from removing the smearing and +0.001 from the dipolar fields between the atoms (without a sample's shape). Half the change in each element's spin–orbit energy is Ca +0.000, Mg +0.000, Ni +0.094. That splits what two elements cause together equally between them, and would add up to the first part if second order were exact.", "Orbital moments are means over a site's atoms, projected on orthogonalised (Löwdin) atomic orbitals, in second variation, and positive where parallel to the atom's spin.", "The dipolar part is summed over the spin density of the run without spin–orbit coupling. It leaves out each atom's field on itself, taking an atom to be all the points that lie nearest to it.", "In its projected form, r²SCAN sees the spin density only along the direction that is being tested, so a tilt of the spins away from that direction has no exchange field. Symmetry lets the spins cant when they lie along some of these directions. The projected form leaves out the energy of that canting, which can exceed the whole anisotropy, and reverse its sign.", "The finest k-mesh has 4,725 points. The directions' energies are summed on it by tetrahedra, which have no smearing but converge more slowly with the k-mesh. The density, the spin and orbital moments and the elements' shares have a Gaussian smearing of 0.1 eV. The PAW data and the cutoff, of 528 eV, are the defaults of the DFT code."]}, "run_times": {"this_property": ["r²SCAN single point (19 atoms, 175 k-points, spin-polarised): 31 s on 8 vCPUs (Intel Xeon).", "NumPy and SciPy, dipolar sum over the spin density: 11 s on 8 vCPUs (Intel Xeon).", "r²SCAN single point with force-theorem magnetic anisotropy, continued from the converged state, 2 runs (19 atoms, 175 k-points, spin-polarised): 5.8 min (1,400-point k-mesh for the non-self-consistent bands) and 12 min (4,725-point k-mesh for the non-self-consistent bands) on 8 vCPUs (Intel Xeon).", "Together these used 2.5 vCPU-hours."]}}